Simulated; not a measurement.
{"formula": "C12H10Br2HgN2", "space_group": "P-1", "property": "relaxed structure and formation energy", "method": {"name": "r²SCAN+rVV10", "program": "dft", "known_error": "On molecular and organic crystals with hydrogen in our tests, none with a Hubbard U, it put 14 formation energies 0.1 eV per atom below their measured enthalpies, and made volumes 5% too small, on average. Its competing phases and elements may have used any of our builds. Put on one zero, their energies agreed within 0.13 meV per atom in nine of ten, but about one magnetic run in fifty ended in another state."}, "notes": ["The values with spin–orbit coupling rest on a further run, with no atom moved. All the others leave it out.", "The hull is built from a list of measured and predicted phases of these elements, in the same method. Most of those were relaxed by a learned potential and then loosely by DFT, which in a few left the potential's cell as it was.", "The formation energy leaves out zero-point energy, which matters with so much hydrogen.", "The cohesive energy is relative to free atoms, and not to free molecules.", "An organic compound can lie far above the hull and still keep, since its bonds change only over high barriers.", "The groups are judged by their atoms' distances, and leave out bonds to metals.", "A label such as N1 counts that element's sites, in the structure's order.", "Our list of phases has no other structure of this formula, so none was compared.", "In a crystal of molecules, the gap in r²SCAN+rVV10 was typically 35 to 45% narrower than by G₀W₀ in our tests."], "values": {"formation_energy_eV_per_atom": -0.045, "energy_above_hull_meV_per_atom": 246, "cohesive_energy_eV_per_atom": 4.83, "band_gap_eV": 2.23, "gap_is_direct": false, "least_direct_gap_eV": 2.25, "density_g_per_cm3": 2.85, "volume_Å3_per_atom": 11.71, "magnetic_order": "none", "formation_energy_with_spin_orbit_eV_per_atom": -0.044, "band_gap_with_spin_orbit_eV": 2.22, "least_direct_gap_with_spin_orbit_eV": 2.23, "covalent_groups_of_non_metals_per_formula_unit": {"C12H10N2": 1}, "dimensions_of_bonding": 0, "is_polar": false, "nearest_neighbours_Å": {"H–C": 1.08, "N–C": 1.28, "N–Hg": 2.33, "Hg–Br": 2.56}, "neighbours": {"N1 and N2": "2 C at 1.28 to 1.40 Å (119 to 122° apart) and 1 Hg at 2.33 to 2.50 Å", "H1, H2, H3, H4, H5, H6, H7, H8, H9 and H10": "1 C at 1.08 to 1.09 Å", "Hg": "2 N at 2.33 and 2.50 Å and 3 Br (1 at 2.56, 1 at 2.74 and 1 at 2.88 Å) [distorted HgN₂Br₃ square pyramid]", "C1, C2, C4, C8, C9, C10, C11 and C12": "1 H at 1.08 Å and 2 C at 1.38 to 1.40 Å (C–C–C 119 to 120°)", "C3 and C6": "1 H at 1.08 to 1.09 Å, 1 N at 1.28 to 1.33 Å and 1 C at 1.39 to 1.46 Å (N–C–C 122°)", "C5 and C7": "1 N at 1.34 to 1.40 Å and 2 C at 1.39 to 1.46 Å", "Br1": "1 Hg at 2.56 Å", "Br2": "2 Hg at 2.74 and 2.88 Å (94° apart)"}, "shortest_distances_of_other_pairs_Å": {"Hg–C": 3.17}, "lowest_mixture_of_other_formulas": [{"formula": "NH4Br", "space_group": "P-43m", "share_of_atoms": 0.444, "formation_energy_eV_per_atom": -0.6, "structure_is_from": "the Materials Project"}, {"formula": "C", "share_of_atoms": 0.426}, {"formula": "CH4", "space_group": "I-43m", "share_of_atoms": 0.093, "formation_energy_eV_per_atom": -0.258, "structure_is_from": "the Materials Project"}, {"formula": "Hg", "share_of_atoms": 0.037}], "energy_above_that_mixture_meV_per_atom": 246}, "structure": {"cell": {"a": 7.873, "b": 8.787, "c": 10.069, "alpha": 107.06, "beta": 101.91, "gamma": 99.59}, "sites": [["N", "2i", 0.1939, 0.2297, 0.1068], ["N", "2i", 0.2918, 0.0128, 0.8894], ["H", "2i", 0.066, 0.37, 0.4083], ["H", "2i", 0.0991, 0.0963, 0.422], ["H", "2i", 0.1295, 0.4466, 0.2016], ["H", "2i", 0.1881, 0.9077, 0.2225], ["H", "2i", 0.2551, 0.848, 0.9999], ["H", "2i", 0.3143, 0.073, 0.6566], ["H", "2i", 0.3492, 0.7052, 0.858], ["H", "2i", 0.3659, 0.8858, 0.438], ["H", "2i", 0.3988, 0.5238, 0.6439], ["H", "2i", 0.4093, 0.6133, 0.4308], ["Hg", "2i", 0.2793, 0.3039, 0.9216], ["C", "2i", 0.1077, 0.2855, 0.3264], ["C", "2i", 0.1261, 0.1336, 0.3334], ["C", "2i", 0.1427, 0.329, 0.2107], ["C", "2i", 0.176, 0.0291, 0.2235], ["C", "2i", 0.2093, 0.0812, 0.1113], ["C", "2i", 0.256, 0.97, 0.9935], ["C", "2i", 0.3287, 0.9033, 0.7721], ["C", "2i", 0.3351, 0.9531, 0.653], ["C", "2i", 0.3536, 0.7477, 0.7677], ["C", "2i", 0.3639, 0.8484, 0.5311], ["C", "2i", 0.3831, 0.6446, 0.6458], ["C", "2i", 0.3883, 0.6943, 0.5271], ["Br", "2i", 0.0628, 0.3157, 0.6994], ["Br", "2i", 0.3873, 0.6356, 0.1228]], "relaxed_in": "r²SCAN+rVV10", "before_relaxation": {"source": "a measured one from the Crystallography Open Database", "space_group": "P-1", "cell": {"a": 8.034, "b": 8.944, "c": 10.009, "alpha": 106.6, "beta": 100.73, "gamma": 99.56}, "sites": [["N", "2i", 0.2014, 0.2347, 0.1013], ["N", "2i", 0.2906, 0.0132, 0.8829], ["H", "2i", 0.0742, 0.3646, 0.3929], ["H", "2i", 0.1033, 0.1111, 0.4084], ["H", "2i", 0.1383, 0.4357, 0.1975], ["H", "2i", 0.1826, 0.9346, 0.2224], ["H", "2i", 0.2632, 0.8709, 0.9931], ["H", "2i", 0.3195, 0.0511, 0.6447], ["H", "2i", 0.3465, 0.7177, 0.8467], ["H", "2i", 0.3651, 0.8732, 0.4407], ["H", "2i", 0.3967, 0.5434, 0.642], ["H", "2i", 0.4128, 0.6248, 0.4419], ["Hg", "2i", 0.2891, 0.301, 0.9124], ["C", "2i", 0.1104, 0.2921, 0.3206], ["C", "2i", 0.126, 0.1417, 0.3289], ["C", "2i", 0.1493, 0.3337, 0.204], ["C", "2i", 0.1746, 0.0388, 0.2204], ["C", "2i", 0.2117, 0.0881, 0.1083], ["C", "2i", 0.2579, 0.975, 0.9896], ["C", "2i", 0.3274, 0.9013, 0.7663], ["C", "2i", 0.3344, 0.9479, 0.6445], ["C", "2i", 0.351, 0.7503, 0.7647], ["C", "2i", 0.3633, 0.8427, 0.524], ["C", "2i", 0.3814, 0.6468, 0.6432], ["C", "2i", 0.3893, 0.6946, 0.5239], ["Br", "2i", 0.0611, 0.3158, 0.7094], ["Br", "2i", 0.3903, 0.6405, 0.117]]}}, "measured": ["Measured at 160 K: a = 8.034 Å, b = 8.944 Å, c = 10.009 Å, α = 106.60°, β = 100.73° and γ = 99.56° (Dalton transactions, 2013; COD 7022305). The relaxed volume is 4.0% smaller. In the measured cell, the relaxed fractional coordinates put every atom but H within 0.14 Å of its measured place, and every H within 0.26 Å. A measured place of H is often rough, above all where it was found with X-rays, which hardly see H and put it too near the atom that it is bonded to. One Hg atom's 2 nearest Br in the measured crystal lie at a mean of 2.57 Å, and in the relaxed one the same atoms lie at a mean of 2.65 Å. Either the calculation or the measurement may be at fault, since published coordinates are often much less sure than the cell."], "notes_on_the_results": {"notes": ["DFT reaches this structure both by itself and after a learned potential has taken the relaxation's first steps. No distortion of lower symmetry was looked for, except any that an order of spins or orbitals brings, so the crystal may be unstable against one.", "Through its 2 N and 3 Br, Hg shares an edge with 1 Hg. That count leaves out C.", "The strongest bonds, judged by their lengths, form separate Hg₂C₂₄N₄H₂₀Br₄ groups, and the shortest contact between those is H–H at 2.20 Å. Between atoms other than H it is C–C at 3.33 Å.", "The formation energy is relative to N₂ molecules, H₂ molecules, solid Hg, graphite and solid Br₂.", "No moments survive from a start with parallel spins.", "The band gap is indirect, from the zone-boundary point k = (0.5, 0, 0) to the zone-boundary point k = (0.5, −0.5, 0.5). The least direct gap lies at the zone-boundary point k = (0.5, 0, 0). Here k is in the reciprocal axes of the conventional cell."]}, "run_times": {"relaxation_and_ground_state": ["The learned potential PET-MAD, first guess at the structure, which DFT may not use (54 atoms): 29 s on 4 vCPUs (AMD EPYC).", "r²SCAN+rVV10 single point, 3 runs (54 atoms): from 8 s (12 k-points) to 23 s (18 k-points, spin-polarised) on 16 vCPUs (Intel Xeon), summing to 51 s.", "r²SCAN+rVV10 relaxation, 5 runs (54 atoms): from 16 s (18 k-points, 2 steps) to 68 s (18 k-points, 14 steps) on 16 vCPUs (Intel Xeon), summing to 2.7 min.", "r²SCAN+rVV10 single point with band energies, 3 runs (54 atoms, 18 k-points): from 14 s (bands at 30 k-points) to 54 s (bands at 77 k-points) on 16 vCPUs (Intel Xeon), summing to 96 s.", "r²SCAN+rVV10+SOC single point with band energies (54 atoms, 12 k-points, bands at 12 k-points): 26 s on 16 vCPUs (Intel Xeon).", "Together these used 92 vCPU-minutes."]}}